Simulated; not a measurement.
{"formula": "Ba2Cu2ThSe5", "space_group": "C2/m", "property": "infrared spectrum", "method": {"name": "r²SCAN+rVV10, from the harmonic vibrations at Γ and the Born charges, with the response to a field in r²SCAN", "program": "dft", "known_error": "In our tests of r²SCAN on 200 measured infrared and Raman lines of 41 crystals, half of the frequencies were within 1.6% and nine in ten within 7%, soft ones worst, but no intensity was compared with a measurement."}, "notes": ["By symmetry, the optical modes are 8Ag + 4Bg, seen in Raman spectra alone; and 5Au + 10Bu, seen in infrared spectra alone.", "Only a few kinds of bond are examined in naming a mode's motion, so it may also stretch others.", "The lines are at their harmonic, transverse frequencies. Stability away from Γ wasn't calculated. Intensities are areas, averaged over directions and for a mole of the formula as it's written. A relative one has the largest as 100, and is null where symmetry forbids the line. Brackets give the direction of the field that is absorbed. Only the main shares of the kinetic energy are given.", "The values leave out spin–orbit coupling.", "The remaining notes are on the crystal's structure and ground state.", "r²SCAN+rVV10 puts Cu's and Ag's filled d levels too high, so such a compound's gap is typically 0.6 to 1.1 eV too narrow, and can close."], "values": {"infrared_active_lines": 15, "strongest_line_cm-1": 135, "its_intensity_km_per_mol": 525, "total_intensity_km_per_mol": 1718, "highest_polar_longitudinal_frequency_cm-1": 219, "lines": [{"frequency_cm-1": 57, "symmetry": "Au (∥ b)", "relative_intensity": 0, "raman_active": false, "kinetic_energy": "Ba 36%, Th 34%, Se 30%"}, {"frequency_cm-1": 58, "symmetry": "Bu (⊥ b)", "relative_intensity": 8, "raman_active": false, "kinetic_energy": "Ba 43%, Se 34%"}, {"frequency_cm-1": 63, "symmetry": "Bg", "relative_intensity": null, "raman_active": true, "kinetic_energy": "Cu 48%, Se 28%, Ba 24%"}, {"frequency_cm-1": 65, "symmetry": "Ag", "relative_intensity": null, "raman_active": true, "kinetic_energy": "Ba 54%, Se 23%, Cu 23%"}, {"frequency_cm-1": 68, "symmetry": "Au (∥ b)", "relative_intensity": 1, "raman_active": false, "kinetic_energy": "Cu 56%, Se 28%"}, {"frequency_cm-1": 76, "symmetry": "Bu (⊥ b)", "relative_intensity": 7, "raman_active": false, "kinetic_energy": "Th 30%, Se 29%, Ba 28%"}, {"frequency_cm-1": 84, "symmetry": "Ag", "relative_intensity": null, "raman_active": true, "kinetic_energy": "Ba 53%, Se 25%, Cu 22%"}, {"frequency_cm-1": 85, "symmetry": "Bu (⊥ b)", "relative_intensity": 21, "raman_active": false, "kinetic_energy": "Ba 44%, Cu 33%, Se 20%"}, {"frequency_cm-1": 86, "symmetry": "Bg", "relative_intensity": null, "raman_active": true, "kinetic_energy": "Ba 74%, Cu 22%"}, {"frequency_cm-1": 96, "symmetry": "Bu (⊥ b)", "relative_intensity": 0, "raman_active": false, "kinetic_energy": "Cu 39%, Se 35%, Th 26%"}, {"frequency_cm-1": 99, "symmetry": "Ag", "relative_intensity": null, "raman_active": true, "kinetic_energy": "Ba 80%"}, {"frequency_cm-1": 129, "symmetry": "Au (∥ b)", "relative_intensity": 3, "raman_active": false, "kinetic_energy": "Se 70%, Th 16%"}, {"frequency_cm-1": 130, "symmetry": "Ag", "relative_intensity": null, "raman_active": true, "kinetic_energy": "Se 66%, Cu 26%"}, {"frequency_cm-1": 135, "symmetry": "Au (∥ b)", "relative_intensity": 100, "raman_active": false, "kinetic_energy": "Se 65%, Th 18%, Ba 16%"}, {"frequency_cm-1": 135, "symmetry": "Bg", "relative_intensity": null, "raman_active": true, "kinetic_energy": "Se 99%"}, {"frequency_cm-1": 135, "symmetry": "Bu (⊥ b)", "relative_intensity": 22, "raman_active": false, "kinetic_energy": "Se 57%, Cu 20%"}, {"frequency_cm-1": 141, "symmetry": "Ag", "relative_intensity": null, "raman_active": true, "kinetic_energy": "Se 69%, Cu 27%"}, {"frequency_cm-1": 144, "symmetry": "Bu (⊥ b)", "relative_intensity": 57, "raman_active": false, "kinetic_energy": "Se 69%, Th 17%"}, {"frequency_cm-1": 149, "symmetry": "Ag", "relative_intensity": null, "raman_active": true, "kinetic_energy": "Cu 57%, Se 42%"}, {"frequency_cm-1": 160, "symmetry": "Bu (⊥ b)", "relative_intensity": 23, "raman_active": false, "kinetic_energy": "Se 79%"}, {"frequency_cm-1": 162, "symmetry": "Au (∥ b)", "relative_intensity": 16, "raman_active": false, "kinetic_energy": "Se 69%, Cu 31%", "motion": "stretches Cu–Se"}, {"frequency_cm-1": 162, "symmetry": "Bg", "relative_intensity": null, "raman_active": true, "kinetic_energy": "Se 69%, Cu 30%", "motion": "stretches Cu–Se"}, {"frequency_cm-1": 171, "symmetry": "Bu (⊥ b)", "relative_intensity": 25, "raman_active": false, "kinetic_energy": "Se 71%, Th 22%"}, {"frequency_cm-1": 173, "symmetry": "Ag", "relative_intensity": null, "raman_active": true, "kinetic_energy": "Se 72%, Cu 28%", "motion": "stretches Cu–Se"}, {"frequency_cm-1": 177, "symmetry": "Bu (⊥ b)", "relative_intensity": 41, "raman_active": false, "kinetic_energy": "Se 57%, Th 25%, Cu 17%"}, {"frequency_cm-1": 185, "symmetry": "Ag", "relative_intensity": null, "raman_active": true, "kinetic_energy": "Se 96%"}, {"frequency_cm-1": 216, "symmetry": "Bu (⊥ b)", "relative_intensity": 4, "raman_active": false, "kinetic_energy": "Se 72%, Cu 24%", "motion": "stretches Cu–Se"}]}, "structure": {"cell": {"a": 14.08, "b": 4.255, "c": 9.734, "beta": 115.63}, "sites": [["Ba", "4i", 0.1753, 0, 0.6928], ["Cu", "4i", 0.4482, 0, 0.7084], ["Th", "2a", 0, 0, 0], ["Se", "2d", 0, 0.5, 0.5], ["Se", "4i", 0.149, 0, 0.3165], ["Se", "4i", 0.3807, 0, 0.0652]], "relaxed_in": "r²SCAN+rVV10", "starting_structure": "a calculated one from the Open Quantum Materials Database"}, "ground_state": {"method": "r²SCAN+rVV10", "program": "dft", "energy_above_hull_meV_per_atom": 0, "magnetic_order": "none"}, "notes_on_the_results": {"notes": ["The Born charges, as means over directions and each element's atoms, are 2.87 for Ba, 0.66 for Cu, 4.52 for Th and −2.32 for Se. A line's dipole needn't follow from the mean Born charges, since their principal values run from 0.38 to 0.90 for Cu, from 2.66 to 5.64 for Th and from −2.98 to −1.65 for Se."]}, "run_times": {"this_property": ["r²SCAN+rVV10 finite-difference Γ-point phonons with their ground state (10 atoms, 108 k-points): 92 s on 16 vCPUs (AMD EPYC).", "r²SCAN DFPT permittivity and Born charges with their ground state (10 atoms, 108 k-points, further k-points of its own for the field's response): 61 s on 16 vCPUs (AMD EPYC).", "Together these used 41 vCPU-minutes."]}}